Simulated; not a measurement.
{"formula": "NiGa5", "space_group": "I4/mcm", "property": "Seebeck coefficient against doping and temperature", "of": {"carriers": "electrons"}, "method": {"name": "Boltzmann equation at a constant relaxation time, on HSE06's bands with spin–orbit coupling, as our own script fitted them to its levels and r²SCAN's", "program": "The DFT code and BoltzTraP2 26.3.1", "known_error": "In our tests on five undoped semimetals at 300 K, it had the wrong sign in two, and missed the measured coefficients by 8 to 79 μV/K, while it gave another, Fe₂VAl, a false gap of about 1 eV. In later tests with the DFT code on ScAs and WSi₂, whose bands overlap by over 1 eV, it had the right signs, and missed their small coefficients by up to 7 μV/K. Our only test on a doped crystal whose bands overlap by over 0.1 eV in r²SCAN was Cu₃SbSe₄, which is really a semiconductor, and there it missed measured coefficients by up to 370 μV/K."}, "notes": ["Each mass is that of one parabolic band with as many electrons and the same conductivity or Seebeck coefficient. Those are of the electrons alone, and count the undoped crystal's own among them.", "The values without an axis are for grains of all orientations side by side.", "While one sign of carrier conducts, the coefficient depends on how the relaxation time changes with energy, and not on its length. The second set of values has scattering in proportion to the density of states, which in doped crystals missed measurements by more, nearly always falling short, and sometimes had the wrong sign. Among undoped semimetals it had the measured sign in CoSi, NbP, NbAs, TaAs and ScAs, but on r²SCAN's bands not in Fe₂VAl.", "Doping only moves the Fermi level in the static crystal's bands, which is crude at 10²¹ per cm³. Phonon drag and polarons are left out, and whether the crystal can be so doped or so heated isn't calculated."], "caution": "Some of these results are doubtful; see the notes after them.", "structure": {"cell": {"a": 6.276, "c": 9.604}, "sites": [["Ni", "4a", 0, 0, 0.25], ["Ga", "4c", 0, 0, 0], ["Ga", "16l", 0.1505, 0.6505, 0.1431]], "relaxed_in": "r²SCAN", "starting_structure": "a calculated one from the Materials Project"}, "values": {"seebeck_coefficient_microvolt_per_K": null}, "ground_state": {"method": "r²SCAN", "program": "dft", "energy_above_hull_meV_per_atom": 35, "magnetic_order": "none"}, "notes_on_the_results": {"notes": ["The fit to HSE06's levels misses by more than our check allows. The interpolation misses further points by about 25 meV, which is more than our check allows. So the figures are only a guide, and aren't counted as this crystal's values.", "The bands are r²SCAN's, corrected by a fit to HSE06's own levels at 60 k-points. Near the edges the fit misses a point that is left out of it by about 34 meV, on average.", "The bands have an overlap of 1.10 eV, against an overlap of 0.94 eV in r²SCAN with spin–orbit coupling. A narrow gap or an overlap can change much with the method, and these results with it.", "Within 0.3 eV of their bottom, the conduction bands have minima at a point near k = (0.43, 0.43, 0) (4 valleys), at a point near k = (0.19, 0, 0.4) (8 valleys, 0.03 eV higher), at a point near k = (0.32, 0.07, 0.42) (16 valleys, 0.11 eV higher) and at a point near k = (0.01, 0, 0.85) (2 valleys, 0.23 eV higher). Here k is in the reciprocal axes of the conventional cell. Valleys with a barrier of under 15 meV between them count as one.", "BoltzTraP2 interpolated the bands from 678 k-points that symmetry leaves distinct, and misses further points in and around the overlap by about 25 meV.", "If the real crystal has a gap, even HSE06 may leave it too narrow or closed, since the structure was relaxed without one, which can move the bonds that set it.", "The undoped crystal's own electrons and holes change the coefficient by 10 μV/K or more up to 10²¹ per cm³ at 300 K, up to 10²¹ at 600 K and up to 10²¹ at 900 K, and the second set's often at heavier doping and lower temperature too. Those values hang on the overlap, and on giving electrons and holes the same relaxation time.", "The undoped values hang on the overlap, and the coefficient above all on the assumption that electrons and holes have the same relaxation time. At 600 K the two sets disagree even in its sign, so the bands alone don't settle it.", "The highest power factor is sought among the dopings of 10¹⁷ to 10²¹ per cm³ that give the coefficient the carriers' own sign, and leave the Fermi level within 0.5 eV of the overlap. At 300, 600 and 900 K it is still rising at one of those limits. At 300, 600 and 900 K its coefficient is under 100 μV/K in size, so the carriers' own conduction of heat would leave a poor thermoelectric."]}, "run_times": {"this_property": ["r²SCAN+SOC single point with band energies, 12 runs (12 atoms, 7×7×7 k-mesh): from 23 s (bands at 27 k-points) to 51 s (bands at 85 k-points) on 16 vCPUs (AMD EPYC), summing to 7.1 min.", "Gaussian-process model of a hybrid's correction to the bands, 5 runs: 1 to 2 s each on 4 vCPUs (AMD EPYC), summing to 8 s.", "HSE06+SOC single point with band energies, 5 runs (12 atoms, 3×3×3 k-mesh, light settings): from 8.0 min (bands at 9 k-points) to 13 min (bands at 12 k-points) on 16 vCPUs (AMD EPYC), summing to 52 min.", "BoltzTraP2, band interpolation and Boltzmann transport (12 atoms, 12 bands, 678 irreducible k-points): 17 s on 4 vCPUs (AMD EPYC).", "BoltzTraP2, band interpolation and search for valleys (12 atoms, 12 bands, 678 irreducible k-points): 14 s on 4 vCPUs (AMD EPYC).", "Together these used 16 vCPU-hours."]}}